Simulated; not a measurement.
{"film": "amorphous Ta₃N₅", "guest": "Zn", "charge": "+2", "method": "Plane-wave PAW DFT in our DFT code, at Γ, in fixed periodic cells with one added atom of the guest. Many starts were proposed by a learned potential, and r²SCAN found every structure here, with a cutoff of 330 eV, coarse grids and a held total spin. Energies are single points at those structures, with a free spin and the program's search for lower electronic states, in r²SCAN, r²SCAN+rVV10 and PBEsol at 570 eV, and in HSE06 and DD-PBE0 at 510 eV. (The cutoffs are smooth, and the program's warnings quote their upper ends, 10% higher.) Another method may prefer another site, spin or path than r²SCAN's. DD-PBE0 is PBE0 with 1/ε∞ of exact exchange, here 0.11. A full shell with a wide gap was tested for a magnetic state only in r²SCAN. There is no spin–orbit coupling, and no thermal or zero-point term. A cell's highest filled and lowest empty Kohn–Sham levels are given where they lie at the guest, shifted for its images, which can put them outside the gap.", "cells": "The film is modelled by 5 periodic cells, with no surface, which were chosen from 8 for a low energy and a wide gap. They were quenched from the melt, with springs to keep hot anions from pairing: 3 by the learned potential NEP89, under 1 GPa, at a median of about 40 K/ps and 2 by the learned potential PET-MAD-S 1.6 at a median of about 300 K/ps. The learned potential PET-MAD-S 1.6 then annealed each briefly and kept whichever of 230 or more local disturbances lowered it, and r²SCAN+rVV10 relaxed it to zero stress. This record uses 2 of them.", "check_against_measurements": "This film and charge haven't been checked. In the method's main check, which it missed, singly charged ions' barriers in SiO₂ and As₂Se₃ were about a quarter too low. Six looser comparisons were from 56% too low to 31% too high, and four disputed or doubtful measurements were missed by factors of 2 to 9.", "known_errors": "Cells' barriers scatter by a median 21% of their mean. A missed chain leaves a barrier too high, and a missed site too low. Searched twice as hard from another seed, 11 barriers under 2.8 eV moved by a mean of 7% (37% at worst). Higher ones are usually too high: 11 moved by a mean of 12% (39% at worst), mostly downwards. The RPA, at r²SCAN's structures, differed from 113 full shells' barriers by a mean of 4%, and VASP's r²SCAN from 14 barriers by 1%. In cells four times as large, 9 barriers at charge +1 moved by a mean of 1.4%, and 3 other saddles weren't found again. Real films have rarer and deeper traps, and other defects, than a few small cells do.", "film_alone": {"atoms_in_a_cell": {"N": 70, "Ta": 42}, "density_g_per_cm3": 10.28, "r²SCAN_permittivity_at_Γ_as_a_median_of_three_cells": {"static": 42.15, "optical": 8.98}, "gap_at_Γ_eV": {"r²SCAN": 1.71, "r²SCAN+rVV10": 1.7, "PBEsol": 1.41, "HSE06": 2.33, "DD-PBE0": 2.14}}, "definitions": "A cell's barrier is the highest top on the lowest chain of hops found that takes the guest from its lowest site to a site at least 10 Å away, and counts from the lowest site. The search, in r²SCAN, pulled the guest from the low sites in many directions, ran elastic bands between some of them, converged the saddles that mattered, and relaxed to both sides of each. The other methods were run only at the first site and r²SCAN's one or two highest tops, so they can miss their own highest. It's that atom's own barrier, with no field and no other defect. The charge is the whole cell's, and the barrier has no correction for its images. The film's strain energy is that of its atoms as they stand, with the guest taken away, over the untouched film. Its lasting change compares the last site with the first, each emptied and relaxed. Two of the film's atoms count as bonded up to 0.33 Å over their covalent radii's sum, unless both are Si, Ge, B or P and they share two or more N, O or C neighbours. A bond is listed as broken or made only if their distance also changes by over 0.5 Å, and a metal's contacts with metals, Si or Ge aren't listed.", "this_charge's_mean_energy_over_the_stablest_at_mid-gap_eV": {"r²SCAN": 0.0, "HSE06": 0.0}, "mean_barrier_eV": {"r²SCAN": 2.9, "r²SCAN+rVV10": 2.91, "PBEsol": 2.47, "HSE06": 2.94, "DD-PBE0": 2.84}, "methods_spread_percent_of_r²SCAN's": 16, "methods_agree_on_the_cells'_order": true, "rates": {"about": "log₁₀ of the rate a second of such a move, from each method's mean barrier, with an assumed prefactor of 10¹³ a second, no field, and the film and the charge unchanged. An error of 0.2 eV is 1.5 powers of ten at 400 °C.", "100 °C": {"r²SCAN": -26.2, "r²SCAN+rVV10": -26.3, "PBEsol": -20.4, "HSE06": -26.7, "DD-PBE0": -25.4, "r²SCAN's_slowest_and_fastest_cells": [-29.9, -22.6]}, "400 °C": {"r²SCAN": -8.7, "r²SCAN+rVV10": -8.8, "PBEsol": -5.5, "HSE06": -9.0, "DD-PBE0": -8.3, "r²SCAN's_slowest_and_fastest_cells": [-10.8, -6.7]}}, "by_cell": {"cell 1": {"search": "17 paths that a learned potential proposed, 205 pulls and 12 bands met 73 sites and 41 converged saddles, in 10,092 force calls, of which the last 4,748 gained little or nothing.", "barrier_eV": {"r²SCAN": 3.18, "r²SCAN+rVV10": 3.2, "PBEsol": 2.65, "HSE06": 3.13, "DD-PBE0": 3.13}, "r²SCAN": {"lowest_site": {"film's_bonds_changed": "none", "neighbours_Å": "N 2.02, N 2.07, N 2.10", "guest's_Bader_charge_e": 1.19, "cell's_moment_μB": 0, "film's_strain_energy_eV": 1.24, "atoms_within_3.6_Å_of_the_guest_xyz": "N 1.76 0.30 -0.93; N -0.31 -1.32 1.56; N -1.41 1.36 -0.78; N -2.34 -1.20 -0.67; N 1.30 2.49 0.94; Ta -2.94 0.48 0.12; N -2.36 0.66 1.96; Ta 0.36 -3.14 1.07; Ta 2.89 -1.38 -0.97; N -0.96 -3.29 -0.56; Ta 2.55 2.28 -0.62; N 1.80 -2.95 -0.65; Ta -1.03 2.72 -2.01; Ta -1.28 -0.71 3.22"}, "highest_top": {"distance_from_the_lowest_site_Å": 3.5, "film's_bonds_changed_since_then": {"made": {"Ta–N": 1}}, "neighbours_Å": "N 1.87, N 1.92, N 2.06", "guest's_Bader_charge_e": 1.11, "cell's_moment_μB": 0, "film's_strain_energy_eV": 2.13, "atoms_within_3.6_Å_of_the_guest_xyz": "N -0.62 -0.78 1.58; N 1.31 0.70 -1.22; N -1.48 1.35 -0.49; Ta -0.40 1.17 -2.30; Ta -1.49 1.20 1.81; N 1.18 -2.28 -0.78; Ta 2.57 -0.79 -0.58; N -0.99 -0.83 -2.43; N 0.26 2.16 1.81; Ta 0.50 -2.56 1.31; N 2.51 -0.93 1.31; Ta -0.08 -2.58 -2.40"}, "hops": [{"top_eV": 3.18, "neighbours_at_the_top_Å": "N 1.87, N 1.92, N 2.06", "next_site_eV": 0.9, "neighbours_there_Å": "N 1.99, N 2.00, N 2.11, N 2.17", "guest_moves_Å": 6.2, "film's_largest_move_Å": 0.4}, {"top_eV": 1.88, "neighbours_at_the_top_Å": "N 1.82, N 2.07, N 2.16, N 2.27, Ta 2.60, Ta 2.69", "next_site_eV": 1.49, "neighbours_there_Å": "N 2.05, N 2.14, N 2.20, N 2.28, N 2.47", "guest_moves_Å": 3.7, "film's_largest_move_Å": 0.4, "lesser_sites_passed": 1}, {"top_eV": 2.2, "neighbours_at_the_top_Å": "N 1.86, N 1.87, N 2.12", "next_site_eV": 0.0, "neighbours_there_Å": "N 2.02, N 2.07, N 2.10", "guest_moves_Å": 4.7, "film's_largest_move_Å": 0.6}], "film's_bonds_changed_at_the_end": "none", "lasting_change_in_the_film_eV": 0.0}}, "cell 2": {"search": "9 paths that a learned potential proposed, 157 pulls and 10 bands met 71 sites and 27 converged saddles, in 8,568 force calls, of which the last 3,847 gained little or nothing.", "barrier_eV": {"r²SCAN": 2.63, "r²SCAN+rVV10": 2.62, "PBEsol": 2.29, "HSE06": 2.75, "DD-PBE0": 2.54}, "r²SCAN": {"lowest_site": {"film's_bonds_changed": {"broken": {"Ta–N": 2}, "made": {"Ta–N": 4}}, "neighbours_Å": "N 1.99, N 2.03, N 2.17, N 2.20, N 2.29", "guest's_Bader_charge_e": 1.23, "cell's_moment_μB": 0, "film's_strain_energy_eV": 1.15, "atoms_within_3.6_Å_of_the_guest_xyz": "N -1.59 -0.45 -1.12; N 1.67 0.35 1.09; N -0.96 -1.35 1.39; N -0.99 1.40 1.37; N 0.71 1.80 -1.23; Ta 1.02 2.36 1.00; Ta -1.68 -2.42 -0.12; Ta -2.18 0.21 2.34; N 1.54 -1.91 2.29; N -0.25 -3.09 -1.46; Ta 0.25 1.59 -3.05; Ta 1.52 -0.03 3.22"}, "highest_top": {"distance_from_the_lowest_site_Å": 3.3, "film's_bonds_changed_since_then": {"broken": {"Ta–N": 3}, "made": {"Ta–N": 2}}, "neighbours_Å": "N 1.88, N 1.94, N 2.00, N 2.12", "guest's_Bader_charge_e": 1.07, "cell's_moment_μB": 0, "film's_strain_energy_eV": 2.85, "atoms_within_3.6_Å_of_the_guest_xyz": "N -0.04 0.26 -1.86; N -0.81 1.54 0.86; N -0.87 -1.08 1.44; N 1.83 -1.07 0.18; Ta 1.81 -0.56 -1.83; Ta 0.69 -2.18 1.40; Ta -2.23 1.55 -0.39; Ta -0.53 0.79 2.66; N 1.57 1.36 2.25; N 2.94 1.22 -0.34; Ta 2.83 0.13 1.65; N -3.47 0.22 0.43; N -0.14 -3.53 -0.10; N 1.54 -1.30 2.92; Ta -1.24 -0.04 -3.36"}, "hops": [{"top_eV": 0.67, "neighbours_at_the_top_Å": "N 1.91, N 2.00", "next_site_eV": 0.46, "neighbours_there_Å": "N 1.96, N 1.97, N 2.03, N 2.33", "guest_moves_Å": 1.6, "film's_largest_move_Å": 0.5, "lesser_sites_passed": 1}, {"top_eV": 2.63, "neighbours_at_the_top_Å": "N 1.88, N 1.94, N 2.00, N 2.12", "next_site_eV": 1.22, "neighbours_there_Å": "N 2.02, N 2.04, N 2.07, N 2.12, N 2.31", "guest_moves_Å": 4.2, "film's_largest_move_Å": 0.6, "lesser_sites_passed": 1}, {"top_eV": 1.89, "neighbours_at_the_top_Å": "N 1.99, N 2.08, N 2.17, N 2.24, N 2.46, Ta 2.59", "next_site_eV": 0.05, "neighbours_there_Å": "N 2.01, N 2.05, N 2.09, N 2.30, Ta 3.48", "guest_moves_Å": 3.0, "film's_largest_move_Å": 0.9}, {"top_eV": 1.81, "neighbours_at_the_top_Å": "N 1.85, N 2.04, N 2.08, N 2.35", "next_site_eV": 0.95, "neighbours_there_Å": "N 1.94, N 2.03, N 2.13, N 2.19", "guest_moves_Å": 4.6, "film's_largest_move_Å": 0.9, "lesser_sites_passed": 1}, {"top_eV": 2.57, "neighbours_at_the_top_Å": "N 1.99, N 2.01, N 2.05, N 2.12", "next_site_eV": 2.08, "neighbours_there_Å": "N 1.97, N 1.99, N 2.02, N 2.10", "guest_moves_Å": 0.8, "film's_largest_move_Å": 2.3}], "film's_bonds_changed_at_the_end": {"broken": {"Ta–N": 5}, "made": {"Ta–N": 4}}, "lasting_change_in_the_film_eV": 1.57}}}, "doubts": ["Some of these results are doubtful; see the notes after them."], "notes_on_the_results": {"doubts": ["In cell 2 the guest leaves the film damaged, so a lower way probably exists, which may be a collective one."]}, "run_times": ["further relaxations at one charge, in r²SCAN at the searches' cutoff, in our DFT code, 2 runs (113 atoms): 1,712 to 1,751 s each on 8 vCPUs (AMD EPYC).", "a stretch of the search for hops, in r²SCAN at the searches' cutoff, in our DFT code, 4 runs (113 atoms): 4,540 to 7,517 s each on 16 vCPUs (AMD EPYC, AMD EPYC 9755, Intel Xeon, Intel Xeon 6975P-C).", "searches for saddles and their ends with a learned potential, and not DFT, 4 runs (113 atoms): 342 to 695 s each on one shared H100.", "saddles from proposed paths, in r²SCAN at the searches' cutoff, in our DFT code, 2 runs (113 atoms): 3,362 to 6,156 s each on 8 vCPUs (AMD EPYC).", "bands that could complete a lower chain, in r²SCAN at the searches' cutoff, in our DFT code, 2 runs (113 atoms): 38 to 62 s each on one H100.", "single points in r²SCAN, with the search for lower states, in our DFT code, 7 runs (112 to 113 atoms): 344 to 4,948 s each on 8 vCPUs (AMD EPYC, AMD EPYC 9755, Intel Xeon).", "single points in r²SCAN, then r²SCAN+rVV10, then PBEsol, with the search for lower states, in our DFT code, 5 runs (113 atoms): 208 to 364 s each on 8 vCPUs (AMD EPYC, AMD EPYC 9755, Intel Xeon).", "single points in HSE06, then DD-PBE0, with the search for lower states, in our DFT code, 5 runs (113 atoms): 18 to 38 s each on one H100.", "relaxations of the film with the guest taken out, in r²SCAN at the searches' cutoff, in our DFT code, 3 runs (112 atoms): 223 to 330 s each on 4 vCPUs (AMD EPYC, AMD EPYC 9755)."]}